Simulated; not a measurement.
{"formula": "I", "space_group": "Cmce", "property": "relaxed structure and ground state", "method": {"name": "r²SCAN", "program": "ABINIT 10.8.3", "in_general": "The crystal is relaxed with density functional theory in ABINIT, a plane-wave PAW code, using r²SCAN, a meta-GGA functional, with spin. DFT starts from a learned potential's guess (PET-MAD or PET-OMat) where that lies near the starting structure, and from the starting structure too where the guess goes far. A few collinear magnetic orders are tried wherever a moment survives, and the relaxation keeps the starting symmetry unless such an order lowers it. All this is at 0 K, for perfectly ordered crystals, without zero-point energy, spin–orbit coupling, a Hubbard U or long-range dispersion forces. ABINIT's PAW files are the JTH set, which was made with PBE.", "caveats": ["Spin–orbit coupling, which is left out, may narrow this gap. In our tests on 207 iodides, pooled over methods from PBE and r²SCAN to hybrids and G₀W₀, it took 0.2 eV off the gap in the median, and up to 0.5."]}, "values": {"volume_Å3_per_atom": 43.86, "density_g_per_cm3": 4.8, "formation_energy_eV_per_atom": -0.001, "band_gap_eV": 1.15, "least_direct_gap_eV": 1.27, "magnetic_order": "none"}, "structure": {"cell": {"a": 7.768, "b": 4.603, "c": 9.814}, "sites": [["I", "8f", 0, 0.1595, 0.121]], "relaxed_in": "r²SCAN", "starting_structure": "a measured one from the Crystallography Open Database", "before_relaxation": {"space_group": "Cmce", "cell": {"a": 7.255, "b": 4.795, "c": 9.78}, "sites": [["I", "8f", 0, 0.15, 0.117]]}}, "measured": ["Measured at an unlisted temperature: a = 7.255 Å, b = 4.795 Å and c = 9.780 Å (Harris et al., Journal of the American Chemical Society, 1928; COD 1010091). Cells that old were often given in kX units, and so may be 0.2% too short. The relaxed volume is 3.1% larger. In the measured cell, the relaxed fractional coordinates put every atom within 0.06 Å of its measured place."], "notes_on_the_results": {"notes": ["Relaxed I: space group Cmce, 4 atoms in the primitive cell, 43.86 Å³ per atom, 4.80 g/cm³", "Neighbours: I has 1 I at 2.79 Å.", "The strongest bonds, judged by their lengths, form separate I₂ groups, and the shortest contact between those is I–I at 3.42 Å.", "Formation energy: −0.001 eV per atom, from solid I₂ (space group Cmce).", "Magnetism: no moments survive from a start with parallel spins.", "Band gap (r²SCAN): 1.15 eV, indirect, from Γ to a point near k = (1, 0.11, 0). The least direct gap is 1.27 eV, at Γ. Spin–orbit coupling, which is left out, may narrow this gap. In our tests on 207 iodides, pooled over methods from PBE and r²SCAN to hybrids and G₀W₀, it took 0.2 eV off the gap in the median, and up to 0.5. Here k is in the reciprocal axes of the conventional cell."]}, "run_times": {"this_calculation": ["ABINIT, r²SCAN single point (4 atoms, 32 k-points, spin-polarised, light settings): 38 s on 16 vCPUs (Intel Xeon).", "The learned potential PET-OMat, finite-difference Hessian to precondition DFT's relaxation, 2 runs (4 atoms): 10 s each on 4 vCPUs (AMD EPYC).", "ABINIT, r²SCAN relaxation, 2 runs (4 atoms, 5 steps): 2.0 min (32 k-points) and 3.7 min (147 k-points) on 16 vCPUs (Intel Xeon).", "ABINIT, r²SCAN single point with band energies (4 atoms, 75 k-points, bands at 160 k-points): 74 s on 16 vCPUs (Intel Xeon).", "Together these used 2.0 vCPU-hours."]}}